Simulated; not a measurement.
{"step": "CH3OH* → CH2OH* + H*", "face": "IrSi(011)", "about": "Part of a network of reactions for the thermal atomic layer deposition of IrSi on itself. The slab was cut from the crystal at rev-vdW-DF2's lattice (a = 5.556, b = 3.295, c = 6.265 Å), and is 7.4 Å thick, with its lowest 50% of atoms held and Si outermost. In rev-vdW-DF2 it had the lowest surface energy, by only 1 to 3%, of 38 endings of 9 low-index faces that aren't polar, each in its smallest cell, at chemical potentials midway between those of the film's equilibria with its two neighbouring solids. In rev-vdW-DF2's tests of this slab with Cl, CO and an adatom, a finer k-mesh than the energies' moved an energy of adsorption by up to 0.03 eV (1.6%), and more held layers by 0.07 eV (4.1%), where the percentages are of those energies' mean size.", "method": "Plane-wave PAW DFT in our DFT code. rev-vdW-DF2 made the structures and vibrations, from starts that learned potentials proposed, and r²SCAN+rVV10, optB88-vdW and RPBE are single points on those structures. optB88-vdW is close kin to rev-vdW-DF2, so their agreement shows little, and RPBE has no dispersion, so it binds large fragments too weakly. A star marks what is adsorbed. Each fragment is alone in its cell on a clean face, where a film that grows is crowded and rough. Energies are electronic, with no zero-point energy unless they say so. The slab is Ir48Si48, with its lowest 48 atoms held, in a cell of 1.57 nm² by 25 Å, with a dipole correction. Its k-mesh is 2×2 shifted for structures and 2×2 shifted for energies, which are extrapolated from a Gaussian smearing of 0.2 eV. Each energy had a search for lower electronic states. rev-vdW-DF2's also tested for a magnet, and the other methods have spin only where it found one. Wavenumbers are with the slab held still, so by the reduced mass the stretch of a bond to one of its atoms is too low, by up to about half where that atom is much the lighter. Reactants and products are each at their lowest found, and apart, from runs that aren't among those timed here. Free molecules and solids were relaxed in rev-vdW-DF2 too, in cells and meshes of their own, and each method has one cutoff for them and the slab. Atoms count as bonded within 1.22 times the sum of their covalent radii plus 0.1 Å, and hollows of different stacking aren't told apart.", "search": "The learned potential PET-MAD began 18 scans and 40 guesses with the bonds half made, and refined the lowest, which it also tried at 24 other places. Another learned potential climbed from 32 copies of the lowest tops. DFT tried 3 of the lowest paths, and a lower one may exist. Moves between sites and conformers are taken to be faster than the step. One calculator jumped between all these structures, which is the likely cause of any warning on its trajectory's energy.", "known_errors": ["Against 15 barriers of small molecules on Ru, Rh, Ir and NiAl, derived from measurements (three are those of functionals that match molecular beams, one of them RPBE), the mean absolute error was 0.41 eV (46% of the mean size) in rev-vdW-DF2, 0.50 (55%) in r²SCAN+rVV10, 0.35 (39%) in optB88-vdW and 0.16 (18%) in RPBE. On average rev-vdW-DF2 put the 7 from the gas 0.56 eV (77%) too low, the 5 splittings on the surface 0.29 eV (31%) too low and the 3 recombinations 0.28 eV (22%) too high. In rev-vdW-DF2, 29 differences between them of over 0.2 eV (0.87 on average) were 58% off, and 86% had the right sign. So rev-vdW-DF2 missed our pass mark (0.2 eV and 25%, with differences under 50% off and 85% right in sign). RPBE met it. Trends between faces are barely tested. No measured case had a halogen, a precursor or a large ligand, or was on Mo or a silicide.", "A random 162 steps were searched again on PET-MAD alone, about three times as hard and from another seed. In rev-vdW-DF2 its top was over 0.1 eV lower (about 14% of a typical barrier) in 24, and that much higher in 11. Only 10 of the lower ones were converged saddles that lead to the products, and those were at most 0.5 eV lower.", "As a test of the program alone, VASP made r²SCAN+rVV10 single points on the same structures for 1099 steps of smaller fragments without spin. Its barriers differed from our DFT code's by a mean 0.004 eV (0.6% of their mean size), and by at most 0.03."], "outcome": "The top is a saddle that was converged on DFT's forces, with a negative curvature along its mode. DFT relaxations from its two sides gave the structures before and after it. Those could stop at 0.05 eV/Å, so either may be a shelf and no true minimum.", "top_above_the_reactants_eV": {"rev-vdW-DF2": 1.47, "r²SCAN+rVV10": 1.56, "optB88-vdW": 1.53, "RPBE": 1.62, "range": "0.15 eV, 10% of their mean size (0.09 eV without RPBE)"}, "top_above_the_free_molecule_eV": {"rev-vdW-DF2": 0.49, "r²SCAN+rVV10": 0.36, "optB88-vdW": 0.58, "RPBE": 1.23, "range": "0.87 eV, 131% of their mean size (0.22 eV without RPBE)", "signs": "agree"}, "reaction_energy_eV": {"rev-vdW-DF2": 0.24, "r²SCAN+rVV10": 0.08, "optB88-vdW": 0.35, "RPBE": 0.47, "range": "0.39 eV, 137% of their mean size (0.27 eV without RPBE)", "signs": "agree"}, "rates": {"about": "By transition-state theory, at kT/h over the highest in free energy of the top and the two sides, with no tunnelling, diffusion or count of equivalent paths. Where two fragments meet, a constant is per site, and is to be multiplied by both coverages. The adsorbate's atoms vibrate harmonically on a rigid slab, with imaginary modes and those under 50 cm⁻¹ raised to that, which understates the entropy of what is loosely bound.", "°C": [200, 300, 400], "forward": {"rev-vdW-DF2_zero_point_change_to_the_top_eV": -0.15, "rev-vdW-DF2_prefactor_over_the_top_at_300_°C_per_s": "6.6e+11", "log10_rate_constant_per_s": {"rev-vdW-DF2": [-2.2, 0.2, 2.0], "r²SCAN+rVV10": [-3.2, -0.5, 1.3], "optB88-vdW": [-2.9, -0.3, 1.5], "RPBE": [-3.9, -1.1, 0.8], "range": [1.7, 1.3, 1.2], "range_without_RPBE": [1.0, 0.7, 0.7]}}, "backward": {"rev-vdW-DF2_zero_point_change_to_the_top_eV": -0.04, "rev-vdW-DF2_prefactor_over_the_top_at_300_°C_per_s": "6.7e+12", "log10_rate_constant_per_s": {"rev-vdW-DF2": [0.1, 2.4, 3.9], "r²SCAN+rVV10": [-2.6, 0.1, 2.0], "optB88-vdW": [0.6, 2.8, 4.3], "RPBE": [0.9, 3.0, 4.5], "range": [3.5, 2.9, 2.5], "range_without_RPBE": [3.2, 2.7, 2.3]}}, "from_the_gas": {"about": "Of an ideal gas that is trapped at every collision, and then either leaves or takes this step, on 15 sites a nm².", "collisions_per_site_and_s_at_10_Pa": [14000.0, 13000.0, 12000.0], "log10_chance_per_collision": {"rev-vdW-DF2": [-8.9, -8.1, -7.4], "r²SCAN+rVV10": [-7.6, -7.0, -6.5], "optB88-vdW": [-9.8, -8.8, -8.1], "RPBE": [-16.8, -14.6, -13.0], "range": [9.2, 7.6, 6.5], "range_without_RPBE": [2.2, 1.8, 1.6]}}}, "in_rev-vdW-DF2": {"apart": {"CH3OH*": "O to 1 Si", "CH2OH*": "C to 1 Ir; O to 1 Si", "H*": "H to 1 Ir"}, "along_the_path": {"before": {"eV_against_the_top_on_the_structures_mesh": -1.42, "parting_C1–H4_Å": 1.1, "bonded": "O to 1 Si"}, "top": {"eV_against_the_top_on_the_structures_mesh": 0.0, "parting_C1–H4_Å": 1.46, "bonded": "C to 1 Ir; H to 1 Ir; O to 1 Si"}, "after": {"eV_against_the_top_on_the_structures_mesh": -0.62, "parting_C1–H4_Å": 2.23, "bonded": "C to 1 Ir; H to 2 Ir; O to 1 Si"}}, "at_the_top": {"bonds_to_the_slab_Å": {"C1–Ir(s)": [2.39], "H4–Ir(s)": [1.72], "O5–Si(s)": [1.99]}, "own_bonds_Å": {"C1–H2": 1.09, "C1–H3": 1.1, "C1–O5": 1.46, "O5–H6": 0.99}, "bader_charge_e": -0.11, "bader_charges_e": {"C1": 0.27, "H2": 0.08, "H3": 0.07, "H4": 0.05, "O5": -1.16, "H6": 0.58}, "work_function_eV": {"clean": 4.95, "with_it": 4.47}, "d_band_centre_of_the_bonded_atoms_when_clean_eV": -2.08, "largest_move_of_a_slab_atom_Å": 0.26, "wavenumbers_cm-1": "930i 116 164 200 282 456 618 657 787 867 1063 1158 1280 1390 1680 2970 3087 3382", "structure_Å": "C1 0.00 0.00 1.76; H2 -0.35 0.97 2.13; H3 0.79 -0.39 2.43; H4 0.94 -0.30 0.69; O5 -1.14 -0.92 1.83; H6 -0.82 -1.85 1.77; Ir(s) 0.08 0.51 -0.57; Si(s) -1.95 -0.70 0.03"}}, "notes": ["No barrier was sought between the gas and its adsorbed state."], "run_times": ["a search for a fragment's poses with the learned potential PET-MAD (102 atoms): 242 s on 16 vCPUs (AMD EPYC).", "a search for a step's saddles with the learned potential PET-MAD (102 atoms): 1,078 s on 16 vCPUs (AMD EPYC).", "rev-vdW-DF2 search for a saddle and its ends in our DFT code, with the learned potential PET-MAD choosing the steps (102 atoms): 842 s on 16 vCPUs (AMD EPYC).", "rev-vdW-DF2 relaxation of a slab in our DFT code (96 atoms): 55 s on 16 vCPUs (AMD EPYC).", "rev-vdW-DF2 single point on a slab in our DFT code, with a search for lower electronic states, 3 runs (96 to 102 atoms): 29 to 334 s each on 16 vCPUs (AMD EPYC).", "r²SCAN+rVV10 single point on a slab in our DFT code, with a search for lower electronic states, 2 runs (96 to 102 atoms): 116 to 140 s each on 16 vCPUs (AMD EPYC).", "optB88-vdW single point on a slab in our DFT code, with a search for lower electronic states, 2 runs (96 to 102 atoms): 31 to 154 s each on 16 vCPUs (AMD EPYC, Intel Xeon).", "RPBE single point on a slab in our DFT code, with a search for lower electronic states, 2 runs (96 to 102 atoms): 21 to 34 s each on 16 vCPUs (AMD EPYC).", "searches for saddles and their ends with a learned potential, and not DFT (102 atoms): 30 s on one shared H100.", "rev-vdW-DF2 force constants of an adsorbate by finite differences in our DFT code (102 atoms): 691 s on 16 vCPUs (AMD EPYC)."]}